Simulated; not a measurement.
{"formula": "Cs2NaCrCl6", "space_group": "P-3m1", "property": "effective masses", "method": {"name": "r²SCAN+U+rVV10 without spin–orbit coupling or phonons, as the bare bands' conductivity masses, averaged over each edge's carriers at 300 K", "program": "The DFT code and BoltzTraP2 26.3.1"}, "notes": ["A carrier's mass is the harmonic mean over directions.", "The distance to the next band is the least at one k-point, among the states within 0.1 eV of the edge.", "The masses are averaged over magnetic domains.", "The moments are held in their order, which a real crystal may have lost at 300 K. Another order, even of nearly the same energy, can halve or double a heavy mass.", "Values are capped at 50 mₑ. A heavier mass is only rough, and the interpolation's noise can make it far too light.", "These masses can depend strongly on the U, and with the same U two codes differed by a quarter in one of our tests. Real carriers in such a crystal may hop as small polarons, which are left out.", "The remaining notes are on the crystal's structure and ground state.", "In our tests on five chlorides and bromides, the gap in r²SCAN with a U was up to 1.5 eV too narrow.", "r²SCAN+U+rVV10 can choose the wrong magnetic order, or give one to a crystal that really has none."], "caution": "Some of these results are doubtful; see the notes after them.", "values": {"electron_mass_mₑ": 4.8, "electron_masses_by_direction_mₑ": {"in the ab plane": 3.2, "along c": "over 50"}, "electron_density_of_states_mass_mₑ": 8.6, "effective_density_of_conduction_states_at_300_K_per_cm3": 6.3e+20, "distance_to_the_next_conduction_band_of_its_spin_eV": 0.04, "hole_mass_mₑ": 14, "hole_masses_by_direction_mₑ": {"in the ab plane": 11, "along c": 24}, "hole_density_of_states_mass_mₑ": 13, "effective_density_of_valence_states_at_300_K_per_cm3": 1.2e+21, "distance_to_the_next_valence_band_of_its_spin_eV": 0.0}, "structure": {"cell": {"a": 7.132, "c": 6.377}, "sites": [["Cs", "2d", "1/3", "2/3", 0.257], ["Na", "1a", 0, 0, 0], ["Cr", "1b", 0, 0, 0.5], ["Cl", "6i", 0.158, 0.842, 0.7127]], "relaxed_in": "r²SCAN+U+rVV10 (U = 1 eV on Cr)", "starting_structure": "a calculated one from the Alexandria database"}, "ground_state": {"method": "r²SCAN+U+rVV10", "program": "dft", "energy_above_hull_meV_per_atom": 15, "magnetic_order": "antiferromagnetic"}, "notes_on_the_results": {"notes": ["Electrons: 3.22 mₑ in the ab plane and 460 along c, with a harmonic mean of 4.81. Their density-of-states mass, with all bands and valleys, is 8.59 mₑ. At the edge's own wavevector, the next band of its spin lies 0.15 eV higher. Among the states within 0.1 eV of the edge, that vertical distance falls to about 0.04 eV.", "The magnetic cell is twice as large as the crystal's primitive cell. That folds the bands, so the next band can be the same one, brought from another wavevector.", "The remaining notes are on the crystal's structure and ground state.", "The crystal lies 15 meV per atom above another structure of this formula, one from the Materials Project in space group Fm-3m."], "on_the_method": {"known_error": "We have no test on magnets or on bands as narrow as its electrons' and holes', whose masses depend strongly on the functional and the U, and whose real carriers often hop as small polarons."}}, "run_times": {"this_property": ["r²SCAN+U+rVV10 single point with band energies, 6 runs (20 atoms, 108 k-points, spin-polarised): from 33 s (bands at 272 k-points) to 1.7 min (bands at 223 k-points) on 16 vCPUs, summing to 6.1 min.", "BoltzTraP2, band interpolation and Boltzmann transport (20 atoms, 30 bands, 487 irreducible k-points): 12 s on 4 vCPUs (Intel Xeon).", "Together these used 99 vCPU-minutes."]}}